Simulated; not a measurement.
{"formula": "TiNi4Ge", "space_group": "C2/m", "property": "band gap", "method": {"name": "HSE06, without phonons or spin–orbit coupling", "program": "dft", "known_error": "In our tests HSE06 closed several narrow gaps, of up to 0.3 eV, and an optical one of 0.75 eV. A zero can also be false where the real crystal has a lower symmetry."}, "structure": {"cell": {"a": 4.279, "b": 7.856, "c": 4.278, "beta": 103.67}, "sites": [["Ti", "2a", 0, 0, 0], ["Ni", "4g", 0, 0.3353, 0], ["Ni", "4h", 0, 0.1669, 0.5], ["Ge", "2d", 0, 0.5, 0.5]], "relaxed_in": "r²SCAN", "starting_structure": "a calculated one from the Alexandria database"}, "values": {"band_gap_eV": 0.0}, "ground_state": {"method": "r²SCAN", "program": "dft", "energy_above_hull_meV_per_atom": 95, "band_gap_eV": 0.0, "magnetic_order": "none"}, "run_times": {"this_property": ["HSE06 single point with band energies (6 atoms, 240 k-points, bands at 9 k-points): 17 s on 16 vCPUs (AMD EPYC)."]}}